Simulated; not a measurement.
{"series": "cyclo[CCCH2CH2CCCH2CH]* + O* → cyclo[CCCH2CHCCCHCH2]* + OH*, on the clean faces of conductors", "what_changes": "the face", "about": "These values are gathered from the members' own records, and the series may have further members that aren't given here. A pair of members is compared in the methods that have both. The methods disagree on it if two put it in opposite orders, each by more than any stated margin, and it's otherwise too close to tell if one is within that margin. Signs are counted likewise. A percentage is null where the mean size is within the margin. Agreement between methods doesn't show that they're right.", "quantities": [{"quantity": "the reaction's energy, in eV", "methods_and_checks": ["Plane-wave PAW DFT. rev-vdW-DF2 made the structures and vibrations, from starts that learned potentials proposed, and r²SCAN+rVV10, optB88-vdW and RPBE are single points on those structures. optB88-vdW is close kin to rev-vdW-DF2, so their agreement shows little, and RPBE has no dispersion, so it binds large fragments too weakly. A star marks what is adsorbed. Each fragment is alone in its cell on a clean face, where a film that grows is crowded and rough. Energies are electronic, with no zero-point energy unless they say so. Against 9 binding energies of H, O and small molecules on Ru, Rh and Ir, derived from measurements, the mean absolute error was 0.33 eV (29% of the mean size) in rev-vdW-DF2, 0.49 (43%) in r²SCAN+rVV10, 0.33 (29%) in optB88-vdW and 0.29 (25%) in RPBE. In rev-vdW-DF2, all of them were too strong. RPBE's error is mostly that of NH₃ and two alkanes, which it binds too weakly or not at all. In rev-vdW-DF2, 7 differences between them of over 0.2 eV (0.61 on average) were 25% off, and 100% had the right sign. So rev-vdW-DF2 missed our pass mark (0.2 eV and 25%, with differences under 50% off and 85% right in sign). Trends between faces are barely tested. No measured case had a halogen, a precursor or a large ligand, or was on Mo or a compound."], "members": [{"member": "Ir(211)", "rev-vdW-DF2": 0.05, "r²SCAN+rVV10": 0.03, "optB88-vdW": 0.13, "RPBE": 0.18}, {"member": "Rh(211)", "rev-vdW-DF2": -0.19, "r²SCAN+rVV10": -0.25, "optB88-vdW": -0.15, "RPBE": -0.08}], "agreement": {"margin": 0.05, "all methods but RPBE": {"on_each_member's_sign": {"agree": 1, "disagree": 0, "too_close_to_tell": 1}, "on_each_pair's_order": {"agree": 1, "disagree": 0}}, "all methods": {"on_each_member's_sign": {"agree": 1, "disagree": 0, "too_close_to_tell": 1}, "on_each_pair's_order": {"agree": 1, "disagree": 0}}, "r²SCAN+rVV10 against rev-vdW-DF2": {"on_each_member's_sign": {"agree": 1, "disagree": 0, "too_close_to_tell": 1}, "on_each_pair's_order": {"agree": 1, "disagree": 0}, "mean_difference": -0.04, "mean_absolute_difference_as_percent_of_the_mean_size": 33.3, "mean_absolute_difference_in_changes_between_members_as_percent_of_their_mean_size": 16.7}, "optB88-vdW against rev-vdW-DF2": {"on_each_member's_sign": {"agree": 1, "disagree": 0, "too_close_to_tell": 1}, "on_each_pair's_order": {"agree": 1, "disagree": 0}, "mean_difference": 0.06, "mean_absolute_difference_as_percent_of_the_mean_size": 50.0, "mean_absolute_difference_in_changes_between_members_as_percent_of_their_mean_size": 16.7}, "RPBE against rev-vdW-DF2": {"on_each_member's_sign": {"agree": 1, "disagree": 0, "too_close_to_tell": 1}, "on_each_pair's_order": {"agree": 1, "disagree": 0}, "mean_difference": 0.12, "mean_absolute_difference_as_percent_of_the_mean_size": 100.0, "mean_absolute_difference_in_changes_between_members_as_percent_of_their_mean_size": 8.3}}}, {"quantity": "the barrier, as the rise from the reactants to the highest of them, the top and the products, in eV", "methods_and_checks": ["Plane-wave PAW DFT. rev-vdW-DF2 made the structures and vibrations, from starts that learned potentials proposed, and r²SCAN+rVV10, optB88-vdW and RPBE are single points on those structures. optB88-vdW is close kin to rev-vdW-DF2, so their agreement shows little, and RPBE has no dispersion, so it binds large fragments too weakly. A star marks what is adsorbed. Each fragment is alone in its cell on a clean face, where a film that grows is crowded and rough. Energies are electronic, with no zero-point energy unless they say so. Against 15 barriers of small molecules on Ru, Rh, Ir and NiAl, derived from measurements (three are those of functionals that match molecular beams, one of them RPBE), the mean absolute error was 0.41 eV (46% of the mean size) in rev-vdW-DF2, 0.50 (55%) in r²SCAN+rVV10, 0.35 (39%) in optB88-vdW and 0.16 (18%) in RPBE. On average rev-vdW-DF2 put the 7 from the gas 0.56 eV (77%) too low, the 5 splittings on the surface 0.29 eV (31%) too low and the 3 recombinations 0.28 eV (22%) too high. In rev-vdW-DF2, 29 differences between them of over 0.2 eV (0.87 on average) were 58% off, and 86% had the right sign. So rev-vdW-DF2 missed our pass mark (0.2 eV and 25%, with differences under 50% off and 85% right in sign). RPBE met it. Trends between faces are barely tested. No measured case had a halogen, a precursor or a large ligand, or was on Mo or a silicide."], "members": [{"member": "Ir(211)", "rev-vdW-DF2": 1.67, "r²SCAN+rVV10": 1.76, "optB88-vdW": 1.74, "RPBE": 1.82}, {"member": "Rh(211)", "rev-vdW-DF2": 1.38, "r²SCAN+rVV10": 1.44, "optB88-vdW": 1.44, "RPBE": 1.53}], "agreement": {"margin": 0.05, "all methods but RPBE": {"on_each_member's_sign": {"agree": 2, "disagree": 0}, "on_each_pair's_order": {"agree": 1, "disagree": 0}}, "all methods": {"on_each_member's_sign": {"agree": 2, "disagree": 0}, "on_each_pair's_order": {"agree": 1, "disagree": 0}}, "r²SCAN+rVV10 against rev-vdW-DF2": {"on_each_member's_sign": {"agree": 2, "disagree": 0}, "on_each_pair's_order": {"agree": 1, "disagree": 0}, "mean_difference": 0.075, "mean_absolute_difference_as_percent_of_the_mean_size": 4.9, "mean_absolute_difference_in_changes_between_members_as_percent_of_their_mean_size": 10.3}, "optB88-vdW against rev-vdW-DF2": {"on_each_member's_sign": {"agree": 2, "disagree": 0}, "on_each_pair's_order": {"agree": 1, "disagree": 0}, "mean_difference": 0.065, "mean_absolute_difference_as_percent_of_the_mean_size": 4.3, "mean_absolute_difference_in_changes_between_members_as_percent_of_their_mean_size": 3.4}, "RPBE against rev-vdW-DF2": {"on_each_member's_sign": {"agree": 2, "disagree": 0}, "on_each_pair's_order": {"agree": 1, "disagree": 0}, "mean_difference": 0.15, "mean_absolute_difference_as_percent_of_the_mean_size": 9.8, "mean_absolute_difference_in_changes_between_members_as_percent_of_their_mean_size": 0.0}}}]}